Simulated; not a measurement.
{"material": "Au(001) on MgSiN₂(010) (β-NaFeO₂ structure)", "family": "metal films on covalent crystals", "design": {"metal": "Au(001)", "substrate": "MgSiN2(010)"}, "interface": "Au(001) on MgSiN₂(010) (β-NaFeO₂ structure)", "metal_structure": "fcc", "model": "A clean film on a clean face, at 0 K. It is strained to a common cell with at least six of its atoms to a layer, and never to a smaller one or a multiple of that, even where the two lattices match, so it usually meets the face at many different sites. The work of adhesion is the work to part them, or twice the metal's surface energy if that is less. The contact angle follows from it by the Young–Dupré equation.", "method": "r²SCAN+rVV10 with PAW at 450 eV, in the DFT code. The learned potential PET-MAD searched for the face's reconstruction and the film's placing, and DFT relaxed the lowest that it found, with the ceramic's lower half held and the film's outer layers rigid. There is no dipole correction. Each material's crystal and surface energy, and an insulator's band edges, were calculated once beforehand, and aren't among this design's timed runs.", "check_against_measurements": {"summary": "This method failed its check. The work of adhesion was compared with published wetting, mostly read at second hand. Nearly all is of liquid drops, whose works were divided by 0.78, the median ratio of the liquids' measured tensions to the calculated surface energies. On 27 pairs, changes were 0.65 J/m² off, where 0.45 was allowed and predicting none gives 0.61, and the values were 0.7 J/m² too high on average, perhaps because the measured faces were oxidised. Changes of metal on one crystal were 0.44 off, against 0.70, and changes of crystal 0.92, against 0.36. The angle was not scored, and the height and the barrier are unchecked. Only six of the listed crystals were compared, and no film of Sb, Bi or a compound.", "properties": {}}, "work_of_adhesion_J_per_m2": 1.18, "work_to_part_J_per_m2": 1.18, "work_to_part_before_sides_relax_J_per_m2": 1.75, "work_to_part_by_PET_MAD_J_per_m2": 0.66, "given_back_as_sides_relax_J_per_m2": {"film": 0.2, "ceramic": 0.36}, "contact_angle_degrees": 99, "metal_surface_energy_J_per_m2": 1.39, "ceramic_surface_energy_mean_of_both_faces_J_per_m2": 2.35, "first_layer_above_highest_ceramic_atom_angstrom": 2.08, "first_layer_to_nearest_ceramic_atom": {"Au–N": {"least_angstrom": 2.18, "mean_angstrom": 2.8, "film_atoms": 13, "film_atoms_near_the_least": 5, "near_means_within_angstrom": 0.35}, "Au–Si": {"least_angstrom": 2.46, "mean_angstrom": 3.14, "film_atoms": 13, "film_atoms_near_the_least": 4, "near_means_within_angstrom": 0.35}, "Au–Mg": {"least_angstrom": 2.68, "mean_angstrom": 3.08, "film_atoms": 13, "film_atoms_near_the_least": 8, "near_means_within_angstrom": 0.35}}, "in_the_top_angstrom_of_a_cell_of_the_bare_face": "2 N, 1 Mg and 1 Si", "area_angstrom2": 104.8, "film_principal_strains": [0.007, -0.0475], "angle_as_laid_between_film_shortest_in_plane_bond_and_face_shortest_repeat_degrees": 35.2, "k_mesh": [3, 3, 1], "electron_barrier_with_HSE06_edges_eV": 3.39, "ceramic_HSE06_gap_on_its_mesh_eV": 5.58, "barrier_range_over_the_middle_atoms_eV": 0.31, "barrier_definition": "The bulk's HSE06 conduction edge, lined up on the electrostatic potential at the slab's middle atoms, less the slab's r²SCAN+rVV10 Fermi level. The range is the span of those atoms' line-ups. That span is between single sites of a thin, relaxed slab, and isn't the mean's error. In 173 test designs the innermost atoms alone moved the mean by at most about 0.25 eV.", "bulk_HSE06_and_r2SCAN_edges_seconds_on_16_CPUs": 57, "crystals": ["MgSiN₂ is indexed in Pna21, with a = 5.263 Å, b = 6.444 Å, c = 4.979 Å, as DFT relaxed it. It started from the Materials Project's entry mp-3677, which PET-MAD relaxed first."], "structure_relaxed_by_PET_MAD": {"cell_angstrom": [[9.957, 0.0, 0.0], [0.0, 10.526, 0.0], [0.0, 0.0, 31.266]], "elements": ["N", "N", "N", "N", "Si", "Si", "Si", "Si", "Mg", "Mg", "Mg", "Mg", "N", "N", "N", "N", "N", "N", "N", "N", "Mg", "Mg", "Mg", "Mg", "Si", "Si", "Si", "Si", "N", "N", "N", "N", "N", "N", "N", "N", "Si", "Si", "Si", "Si", "Mg", "Mg", "Mg", "Mg", "N", "N", "N", "N", "N", "N", "N", "N", "Mg", "Mg", "Mg", "Mg", "Si", "Si", "Si", "Si", "N", "N", "N", "N", "N", "N", "N", "N", "Si", "Si", "Si", "Si", "Mg", "Mg", "Mg", "Mg", "N", "N", "N", "N", "N", "N", "N", "N", "Mg", "Mg", "Mg", "Mg", "Si", "Si", "Si", "Si", "N", "N", "N", "N", "N", "N", "N", "N", "Si", "Si", "Si", "Si", "Mg", "Mg", "Mg", "Mg", "N", "N", "N", "N", "N", "N", "N", "N", "Mg", "Mg", "Mg", "Mg", "Si", "Si", "Si", "Si", "N", "N", "N", "N", "Au", "Au", "Au", "Au", "Au", "Au", "Au", "Au", "Au", "Au", "Au", "Au", "Au", "Au", "Au", "Au", "Au", "Au", "Au", "Au", "Au", "Au", "Au", "Au", "Au", "Au", "Au", "Au", "Au", "Au", "Au", "Au", "Au", "Au", "Au", "Au", "Au", "Au", "Au", "Au", "Au", "Au", "Au", "Au", "Au", "Au", "Au", "Au", "Au", "Au", "Au", "Au"], "positions_angstrom": [[2.018, 3.154, 5.5], [2.018, 8.417, 5.5], [6.996, 3.154, 5.5], [6.996, 8.417, 5.5], [2.571, 4.611, 5.992], [2.571, 9.874, 5.992], [7.55, 4.611, 5.992], [7.55, 9.874, 5.992], [4.971, 3.083, 5.652], [4.971, 8.346, 5.652], [9.95, 3.083, 5.652], [9.95, 8.346, 5.652], [4.196, 4.98, 5.897], [4.196, 10.244, 5.897], [9.175, 4.98, 5.897], [9.175, 10.244, 5.897], [1.711, 0.272, 7.119], [1.711, 5.535, 7.119], [6.69, 0.272, 7.119], [6.69, 5.535, 7.119], [2.439, 2.146, 7.232], [2.439, 7.409, 7.232], [7.418, 2.146, 7.232], [7.418, 7.409, 7.232], [9.936, 0.374, 7.292], [9.936, 5.637, 7.292], [4.957, 0.374, 7.292], [4.957, 5.637, 7.292], [4.533, 2.058, 7.475], [4.533, 7.321, 7.475], [9.512, 2.058, 7.475], [9.512, 7.321, 7.475], [4.533, 4.689, 8.716], [4.533, 9.952, 8.716], [9.511, 4.689, 8.716], [9.511, 9.952, 8.716], [0.003, 2.996, 8.892], [0.003, 8.259, 8.892], [4.982, 2.996, 8.892], [4.982, 8.259, 8.892], [2.423, 4.809, 8.953], [2.423, 10.072, 8.953], [7.402, 4.809, 8.953], [7.402, 10.072, 8.953], [1.733, 2.875, 9.087], [1.733, 8.138, 9.087], [6.712, 2.875, 9.087], [6.712, 8.138, 9.087], [4.22, 2.374, 10.322], [4.22, 7.638, 10.322], [9.198, 2.374, 10.322], [9.198, 7.638, 10.322], [4.919, 0.445, 10.502], [4.919, 5.708, 10.502], [9.898, 0.445, 10.502], [9.898, 5.708, 10.502], [2.49, 2.261, 10.52], [2.49, 7.524, 10.52], [7.469, 2.261, 10.52], [7.469, 7.524, 10.52], [2.043, 0.573, 10.713], [2.043, 5.836, 10.713], [7.022, 0.573, 10.713], [7.022, 5.836, 10.713], [2.054, 3.204, 11.929], [2.058, 8.469, 11.932], [7.015, 3.207, 11.928], [7.014, 8.474, 11.925], [2.491, 4.888, 12.137], [2.494, 10.164, 12.123], [7.465, 4.889, 12.14], [7.465, 10.163, 12.133], [4.905, 3.078, 12.154], [4.905, 8.341, 12.153], [9.901, 3.075, 12.136], [9.905, 8.339, 12.135], [4.218, 5.022, 12.339], [4.22, 10.286, 12.319], [9.193, 4.998, 12.335], [9.192, 10.265, 12.314], [1.715, 0.272, 13.525], [1.725, 5.477, 13.576], [6.712, 0.27, 13.558], [6.712, 5.498, 13.583], [2.412, 2.204, 13.749], [2.435, 7.405, 13.703], [7.39, 2.211, 13.744], [7.407, 7.445, 13.691], [-0.01, 0.375, 13.738], [-0.004, 5.607, 13.774], [4.982, 0.388, 13.748], [4.98, 5.62, 13.785], [4.533, 2.074, 13.961], [4.54, 7.316, 13.97], [9.517, 2.069, 13.91], [9.519, 7.306, 13.908], [4.522, 4.695, 15.2], [4.52, 9.953, 15.128], [9.516, 4.682, 15.219], [9.509, 9.936, 15.147], [9.92, 2.974, 15.369], [9.954, 8.257, 15.314], [4.941, 3.006, 15.414], [4.981, 8.301, 15.356], [2.434, 4.794, 15.44], [2.443, 10.044, 15.27], [7.408, 4.775, 15.45], [7.406, 10.104, 15.412], [1.683, 2.884, 15.608], [1.726, 8.145, 15.5], [6.667, 2.898, 15.617], [6.71, 8.212, 15.523], [4.149, 2.366, 16.793], [4.237, 7.721, 16.809], [9.126, 2.182, 16.662], [9.192, 7.567, 16.696], [4.712, 0.382, 16.996], [4.83, 5.704, 17.063], [9.983, 0.356, 16.965], [10.013, 5.692, 17.084], [2.478, 2.116, 16.934], [2.528, 7.539, 16.89], [7.46, 2.053, 16.88], [7.54, 7.327, 16.689], [2.124, 0.445, 17.034], [2.149, 5.907, 17.176], [6.796, 0.513, 17.135], [6.898, 5.857, 17.123], [17.691, 2.565, 19.32], [11.539, 3.036, 19.084], [9.347, 4.757, 19.548], [15.43, 4.059, 19.432], [12.999, 5.403, 19.204], [10.808, 7.193, 19.596], [8.659, 8.926, 19.313], [17.019, 6.522, 19.269], [14.563, 8.223, 19.126], [11.926, 9.364, 18.537], [10.011, 0.821, 19.65], [16.332, 10.529, 19.247], [13.934, 1.685, 19.519], [8.079, 0.301, 21.604], [12.046, 1.176, 21.578], [9.679, 2.798, 21.618], [15.813, 1.983, 21.586], [13.477, 3.688, 21.531], [11.226, 5.266, 21.618], [8.825, 6.869, 21.577], [17.283, 4.445, 21.601], [14.978, 6.085, 21.41], [12.817, 7.752, 21.482], [10.494, 9.287, 21.572], [16.506, 8.428, 21.341], [14.318, 10.087, 21.35], [17.711, 2.409, 23.716], [11.583, 3.219, 23.716], [9.285, 4.838, 23.716], [15.413, 4.029, 23.716], [13.115, 5.648, 23.716], [10.817, 7.268, 23.716], [8.519, 8.887, 23.716], [16.945, 6.458, 23.716], [14.647, 8.077, 23.716], [12.349, 9.697, 23.716], [10.051, 0.79, 23.716], [16.179, 10.506, 23.716], [13.881, 1.6, 23.716], [8.136, 0.385, 25.766], [11.966, 1.194, 25.766], [9.668, 2.814, 25.766], [15.796, 2.004, 25.766], [13.498, 3.624, 25.766], [11.2, 5.243, 25.766], [8.902, 6.863, 25.766], [17.328, 4.433, 25.766], [15.03, 6.053, 25.766], [12.732, 7.672, 25.766], [10.434, 9.292, 25.766], [16.562, 8.482, 25.766], [14.264, 10.102, 25.766]]}, "structure_relaxed_by_DFT": {"cell_angstrom": [[9.957, 0.0, 0.0], [0.0, 10.526, 0.0], [0.0, 0.0, 31.266]], "elements": ["N", "N", "N", "N", "Si", "Si", "Si", "Si", "Mg", "Mg", "Mg", "Mg", "N", "N", "N", "N", "N", "N", "N", "N", "Mg", "Mg", "Mg", "Mg", "Si", "Si", "Si", "Si", "N", "N", "N", "N", "N", "N", "N", "N", "Si", "Si", "Si", "Si", "Mg", "Mg", "Mg", "Mg", "N", "N", "N", "N", "N", "N", "N", "N", "Mg", "Mg", "Mg", "Mg", "Si", "Si", "Si", "Si", "N", "N", "N", "N", "N", "N", "N", "N", "Si", "Si", "Si", "Si", "Mg", "Mg", "Mg", "Mg", "N", "N", "N", "N", "N", "N", "N", "N", "Mg", "Mg", "Mg", "Mg", "Si", "Si", "Si", "Si", "N", "N", "N", "N", "N", "N", "N", "N", "Si", "Si", "Si", "Si", "Mg", "Mg", "Mg", "Mg", "N", "N", "N", "N", "N", "N", "N", "N", "Mg", "Mg", "Mg", "Mg", "Si", "Si", "Si", "Si", "N", "N", "N", "N", "Au", "Au", "Au", "Au", "Au", "Au", "Au", "Au", "Au", "Au", "Au", "Au", "Au", "Au", "Au", "Au", "Au", "Au", "Au", "Au", "Au", "Au", "Au", "Au", "Au", "Au", "Au", "Au", "Au", "Au", "Au", "Au", "Au", "Au", "Au", "Au", "Au", "Au", "Au", "Au", "Au", "Au", "Au", "Au", "Au", "Au", "Au", "Au", "Au", "Au", "Au", "Au"], "positions_angstrom": [[2.018, 3.154, 5.5], [2.018, 8.417, 5.5], [6.996, 3.154, 5.5], [6.996, 8.417, 5.5], [2.571, 4.611, 5.992], [2.571, 9.874, 5.992], [7.55, 4.611, 5.992], [7.55, 9.874, 5.992], [4.971, 3.083, 5.652], [4.971, 8.346, 5.652], [9.95, 3.083, 5.652], [9.95, 8.346, 5.652], [4.196, 4.98, 5.897], [4.196, 10.244, 5.897], [9.175, 4.98, 5.897], [9.175, 10.244, 5.897], [1.711, 0.272, 7.119], [1.711, 5.535, 7.119], [6.69, 0.272, 7.119], [6.69, 5.535, 7.119], [2.439, 2.146, 7.232], [2.439, 7.409, 7.232], [7.418, 2.146, 7.232], [7.418, 7.409, 7.232], [9.936, 0.374, 7.292], [9.936, 5.637, 7.292], [4.957, 0.374, 7.292], [4.957, 5.637, 7.292], [4.533, 2.058, 7.475], [4.533, 7.321, 7.475], [9.512, 2.058, 7.475], [9.512, 7.321, 7.475], [4.533, 4.689, 8.716], [4.533, 9.952, 8.716], [9.511, 4.689, 8.716], [9.511, 9.952, 8.716], [0.003, 2.996, 8.892], [0.003, 8.259, 8.892], [4.982, 2.996, 8.892], [4.982, 8.259, 8.892], [2.423, 4.809, 8.953], [2.423, 10.072, 8.953], [7.402, 4.809, 8.953], [7.402, 10.072, 8.953], [1.733, 2.875, 9.087], [1.733, 8.138, 9.087], [6.712, 2.875, 9.087], [6.712, 8.138, 9.087], [4.22, 2.374, 10.322], [4.22, 7.638, 10.322], [9.198, 2.374, 10.322], [9.198, 7.638, 10.322], [4.919, 0.445, 10.502], [4.919, 5.708, 10.502], [9.898, 0.445, 10.502], [9.898, 5.708, 10.502], [2.49, 2.261, 10.52], [2.49, 7.524, 10.52], [7.469, 2.261, 10.52], [7.469, 7.524, 10.52], [2.043, 0.573, 10.713], [2.043, 5.836, 10.713], [7.022, 0.573, 10.713], [7.022, 5.836, 10.713], [2.052, 3.206, 11.934], [2.057, 8.469, 11.938], [7.013, 3.208, 11.933], [7.014, 8.474, 11.931], [2.491, 4.892, 12.136], [2.495, 10.166, 12.121], [7.466, 4.892, 12.138], [7.466, 10.165, 12.13], [4.906, 3.08, 12.144], [4.908, 8.343, 12.144], [9.904, 3.079, 12.125], [9.906, 8.339, 12.128], [4.221, 5.024, 12.339], [4.224, 10.286, 12.318], [9.196, 5.001, 12.337], [9.195, 10.265, 12.315], [1.72, 0.278, 13.525], [1.729, 5.487, 13.578], [6.715, 0.278, 13.557], [6.717, 5.505, 13.585], [2.413, 2.209, 13.75], [2.442, 7.412, 13.708], [7.393, 2.218, 13.741], [7.41, 7.45, 13.696], [-0.006, 0.38, 13.73], [-0.002, 5.613, 13.77], [4.984, 0.392, 13.741], [4.984, 5.626, 13.778], [4.531, 2.078, 13.958], [4.546, 7.322, 13.97], [9.518, 2.075, 13.905], [9.519, 7.312, 13.913], [4.515, 4.702, 15.19], [4.514, 9.956, 15.119], [9.511, 4.69, 15.215], [9.51, 9.945, 15.141], [9.92, 2.982, 15.361], [9.96, 8.267, 15.311], [4.938, 3.016, 15.402], [4.983, 8.308, 15.351], [2.435, 4.798, 15.431], [2.442, 10.052, 15.27], [7.414, 4.784, 15.448], [7.416, 10.113, 15.398], [1.681, 2.893, 15.606], [1.731, 8.156, 15.507], [6.664, 2.912, 15.608], [6.714, 8.227, 15.526], [4.142, 2.383, 16.782], [4.239, 7.718, 16.802], [9.114, 2.187, 16.643], [9.201, 7.582, 16.697], [4.708, 0.398, 16.96], [4.844, 5.704, 17.035], [9.98, 0.366, 16.953], [10.018, 5.692, 17.062], [2.47, 2.137, 16.943], [2.531, 7.54, 16.893], [7.453, 2.064, 16.87], [7.547, 7.36, 16.704], [2.122, 0.463, 17.017], [2.147, 5.909, 17.156], [6.78, 0.529, 17.102], [6.901, 5.88, 17.097], [17.699, 2.547, 19.3], [11.525, 3.005, 19.064], [9.369, 4.768, 19.491], [15.419, 4.029, 19.351], [13.017, 5.382, 19.151], [10.832, 7.19, 19.512], [8.655, 8.885, 19.169], [17.032, 6.452, 19.255], [14.568, 8.205, 19.076], [11.979, 9.406, 18.548], [9.981, 0.766, 19.598], [16.358, 10.481, 19.173], [13.947, 1.62, 19.446], [8.067, 0.277, 21.506], [12.039, 1.17, 21.476], [9.678, 2.786, 21.524], [15.818, 1.992, 21.494], [13.472, 3.666, 21.435], [11.222, 5.265, 21.531], [8.835, 6.871, 21.479], [17.288, 4.441, 21.508], [14.96, 6.067, 21.304], [12.817, 7.762, 21.396], [10.479, 9.274, 21.478], [16.499, 8.415, 21.246], [14.329, 10.089, 21.27], [17.708, 2.412, 23.577], [11.58, 3.222, 23.577], [9.282, 4.841, 23.577], [15.41, 4.032, 23.577], [13.112, 5.651, 23.577], [10.814, 7.27, 23.577], [8.517, 8.89, 23.577], [16.942, 6.461, 23.577], [14.644, 8.08, 23.577], [12.346, 9.7, 23.577], [10.048, 0.793, 23.577], [16.176, 10.509, 23.577], [13.878, 1.602, 23.577], [8.134, 0.388, 25.627], [11.963, 1.198, 25.627], [9.666, 2.817, 25.627], [15.793, 2.007, 25.627], [13.495, 3.627, 25.627], [11.197, 5.246, 25.627], [8.9, 6.866, 25.627], [17.325, 4.436, 25.627], [15.027, 6.056, 25.627], [12.729, 7.675, 25.627], [10.431, 9.295, 25.627], [16.559, 8.485, 25.627], [14.261, 10.104, 25.627]]}, "run_times": ["search of a film's placings with PET-MAD (180 atoms): 232 s on 16 vCPUs (AMD EPYC).", "r²SCAN+rVV10 relaxation of a slab, 5 runs (52 to 180 atoms): 148 to 1,363 s each on 16 vCPUs (AMD EPYC, Intel Xeon).", "r²SCAN+rVV10 levels of a slab (180 atoms): 384 s on 16 vCPUs (Intel Xeon)."]}